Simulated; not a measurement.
{"formula": "Ag3P2O7", "space_group": "Imma", "property": "refractive index and optical absorption", "method": {"name": "r²SCAN by independent particles, moved to HSE06's gap, without excitons, local fields, phonons or spin–orbit coupling", "program": "dft", "known_error": "We have no test on magnets, and in our tests on 54 other crystals with direct gaps over 1.2 eV, it missed the refractive index measured below the gap by 3% on average."}, "notes": ["The onsets share the error of HSE06's gap. We have no test on such magnets, and in our tests on 44 magnetic insulators of 3d metals HSE06 missed the measured gap by 0.7 eV on average.", "Coordinates of k are in the reciprocal axes of the conventional cell.", "The remaining notes are on the crystal's structure and ground state.", "r²SCAN can choose the wrong magnetic order, or give one to a crystal that really has none."], "caution": "Some of these results are doubtful; see the notes after them.", "structure": {"cell": {"a": 8.686, "b": 14.099, "c": 5.568}, "sites": [["Ag", "4c", 0.25, 0.25, 0.25], ["Ag", "8f", 0.2075, 0, 0], ["P", "8h", 0, 0.1461, 0.6132], ["O", "4e", 0, 0.25, 0.7358], ["O", "8h", 0, 0.0754, 0.8156], ["O", "16j", 0.1473, 0.139, 0.4618]], "relaxed_in": "r²SCAN", "starting_structure": "a calculated one from the Open Quantum Materials Database"}, "values": {"refractive_index_at_long_wavelengths": 2.43, "electronic_permittivity": 5.88, "refractive_index_at_589_nm": 1.22, "refractive_index_at_589_nm_by_polarisation": {"along a": 1.42, "along b": 1.52, "along c": 0.62}, "birefringence_at_long_wavelengths": 0.153, "birefringence_at_589_nm": 0.9, "abbe_number": null, "onset_of_direct_absorption_at_1_per_μm_eV": 1.27, "onset_above_band_gap_eV": 0.0, "onset_of_direct_absorption_at_10_per_μm_eV": 1.57, "direct_absorption_at_589_nm_per_μm": 30, "efficiency_of_an_ideal_solar_cell_0.5_μm_thick_by_direct_absorption_percent": 32.9}, "ground_state": {"method": "r²SCAN", "program": "dft", "energy_above_hull_meV_per_atom": 0, "magnetic_order": "antiferromagnetic"}, "notes_on_the_results": {"notes": ["Every transition is moved up by 1.07 eV, which makes the least direct gap 1.27 eV, as in HSE06. That is also its band gap.", "The transition across r²SCAN's least direct gap, at the zone-boundary point k = (0.5, 0, 0.5), is weak: its Kane energy 2|p|²/m is 0.10 eV, as a mean over polarisations (0.26 along a, 0.00 along b and 0.04 along c). No transition at that point up to 3.0 eV higher has a mean Kane energy of 1 eV.", "Some polarisation reaches 1 per μm at 1.27 eV, and at 1.39 eV all of them do, a spread of 0.12 eV. By axis, it is first reached at 1.27 eV along a, 1.39 eV along b and 1.27 eV along c.", "Up to 8 eV, the mean ε₂, smoothed, has peaks of 13 at 1.7 eV, 0.70 at 4.0 eV and 0.92 at 4.7 eV.", "Light of 589 nm lies above the direct gap, so the index there is the real part of a complex one, which we haven't tested and which can change fast with the wavelength. The mean index doesn't rise from 656 nm to 486, where it is 1.86 and 1.01, so it has no Abbe number.", "Sunlight (AM1.5G) offers 36.6 mA/cm² above the band gap of 1.27 eV, of which a film 500 nm thick on a mirror, with no reflection at its front, absorbs 36.6. With only the radiative loss of a perfect absorber with that gap, a film's efficiency would be 32.9%. That is as uncertain as the absorption near the edge.", "The shift exceeds the gap that it corrects, so the strength of the absorption near the edge is uncertain. Where that absorption is strong, the index is uncertain too, even at long wavelengths. In a magnet one shift for all transitions is crude, and those within an ion's own shell, which colour many such crystals, are missing. Local fields, which are strong in a molecule or a molecular ion, would lower the index most along its bonds, and can halve the birefringence.", "The remaining notes are on the crystal's structure and ground state.", "The crystal's relaxation began in space group C2/c with 24 atoms in the primitive cell, and ended within 0.03 Å of the higher symmetry of space group Imma.", "Without a U, the gap in r²SCAN of a compound with moments on an open d shell can be several times too narrow."]}, "run_times": {"this_property": ["HSE06 single point with band energies (24 atoms, 30 k-points, bands at 7 k-points, spin-polarised): 65 s on 16 vCPUs (AMD EPYC).", "r²SCAN single point with independent-particle optics, 2 runs (24 atoms, 120 k-points, spin-polarised): 70 s (1 k-point for the optics, 28 empty bands) and 44 min (73 empty bands) on 16 vCPUs (AMD EPYC).", "Together these used 12 vCPU-hours."]}}